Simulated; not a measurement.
{"formula": "NiPt5Sb", "space_group": "P4/mmm", "property": "magnetic ground state among collinear orders", "method": {"name": "r²SCAN", "program": "dft", "known_error": "On metals of V to Ni other than oxides and halides in our tests, it told rightly whether a magnet has a net moment or is an antiferromagnet in 82 of 96, made strong magnets' net moments 14% too large on average, and gave moments to 13 of 22 that have no magnetic order. Its competing phases and elements may have used any of our builds. Put on one zero, their energies agreed within 0.13 meV per atom in nine of ten, but about one magnetic run in fifty ended in another state."}, "notes": ["The moments are spins alone, and a site's is that within a sphere whose radius is about 0.4 of its atom's shortest bond.", "The values with spin–orbit coupling rest on a further run, with no atom moved and the spins started along c. All the others leave it out.", "Plain r²SCAN's moments in the antiferromagnetic metals that we tested were about right where the measured ones are large, but 1 to 2 μB too high where those are about 2 μB or less. Plain r²SCAN also gives moments, small or large, to many metals that have no magnetic order."], "caution": "Some of these results are doubtful; see the notes after them.", "structure": {"cell": {"a": 3.876, "c": 7.691}, "sites": [["Ni", "1a", 0, 0, 0], ["Pt", "1c", 0.5, 0.5, 0], ["Pt", "4i", 0, 0.5, 0.2551], ["Sb", "1d", 0.5, 0.5, 0.5]], "relaxed_in": "r²SCAN", "starting_structure": "a calculated one from the Alexandria database"}, "values": {"magnetic_order": "antiferromagnetic", "kind_of_order_is_decided_in_this_method": true, "net_moment_μB_per_formula_unit": 0.0, "site_moments_μB": {"Ni": [1.21, -1.21]}, "with_spin_orbit": {"sizes_of_spin_moments_μB": {"Ni": 1.04}}, "without_it_on_the_same_k_points": {"sizes_of_spin_moments_μB": {"Ni": 1.1}}, "list_of_orders": [{"order": "spins opposed in half of the Ni–Ni pairs at 3.88 Å and half at 7.66 Å", "energy_meV_per_magnetic_atom": -66}, {"order": "spins opposed in half of the Ni–Ni pairs at 3.88 Å and all at 7.66 Å", "energy_meV_per_magnetic_atom": -58}, {"order": "the ground state's order (spins opposed in half of the Ni–Ni pairs at 3.88 Å and none at 7.66 Å)", "energy_meV_per_magnetic_atom": -55}, {"order": "spins opposed in all of the Ni–Ni pairs at 3.88 Å and none at 7.66 Å", "energy_meV_per_magnetic_atom": -8.2}, {"order": "parallel spins", "energy_meV_per_magnetic_atom": 0}]}, "ground_state": {"method": "r²SCAN", "program": "dft", "energy_above_hull_meV_per_atom": 27}, "notes_on_the_results": {"notes": ["By their coarse meshes of k-points, the list's energies can be several meV off.", "Spins are opposed in half of the Ni–Ni pairs at 3.88 Å and in all at 5.48 Å. The spins form alternating (100) layers, 3.9 Å apart.", "This is the lowest state found from eight collinear starts. The list's distances and energies, per Ni, are from rougher runs with fewer k-points, on the structure relaxed from parallel spins. With the two compared states relaxed and with the full k-points, this state lies 70 meV per Ni below parallel spins. The order that is lowest in the list ends 4.8 meV per Ni above this one. The list leaves out further states, from −2.1 up."]}}